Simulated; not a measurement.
{"formula": "CaLaFeTaO6", "space_group": "Pc", "property": "infrared spectrum", "method": {"name": "r²SCAN+U (U = 2.5 eV on Fe), from the harmonic vibrations at Γ and the Born charges, with those charges from Berry phases, and with the electronic permittivity in HSE06", "program": "dft", "known_error": "In our tests of r²SCAN on 200 measured infrared and Raman lines of 41 crystals, half of the frequencies were within 1.6% and nine in ten within 7%, soft ones worst, but no intensity was compared with a measurement; none of those tests was on a magnet."}, "notes": ["In our tests HSE06's electronic permittivity was 5% below the measured one in MnO, and 7 to 25% below PBEsol+U's in four oxides.", "By symmetry, the optical modes are 28A′ + 29A″, seen in both Raman and infrared spectra.", "Only a few kinds of bond are examined in naming a mode's motion, so it may also stretch others.", "The lines are at their harmonic, transverse frequencies. Stability away from Γ wasn't calculated. Intensities are areas, averaged over directions and for a mole of the formula as it's written. A relative one has the largest as 100. Brackets give the direction of the field that is absorbed. Only the main shares of the kinetic energy are given.", "The values leave out spin–orbit coupling.", "The remaining notes are on the crystal's structure and ground state.", "In our tests on oxides, the gap in r²SCAN with a U missed measured ones by 0.5 eV on average, and was about as often too wide as too narrow.", "r²SCAN+U can choose the wrong magnetic order, or give one to a crystal that really has none."], "caution": "The crystal's structure or ground state is in some doubt; see the notes after the results.", "values": {"infrared_active_lines": 57, "strongest_line_cm-1": 333, "its_intensity_km_per_mol": 1229, "total_intensity_km_per_mol": 10201, "highest_polar_longitudinal_frequency_cm-1": 765, "lines": [{"frequency_cm-1": 76, "symmetry": "A″ (∥ b)", "relative_intensity": 0, "raman_active": true, "kinetic_energy": "La 46%, Ta 42%"}, {"frequency_cm-1": 83, "symmetry": "A′ (⊥ b)", "relative_intensity": 0, "raman_active": true, "kinetic_energy": "La 60%, Ta 34%"}, {"frequency_cm-1": 103, "symmetry": "A″ (∥ b)", "relative_intensity": 0, "raman_active": true, "kinetic_energy": "La 68%, Ca 18%"}, {"frequency_cm-1": 125, "symmetry": "A′ (⊥ b)", "relative_intensity": 10, "raman_active": true, "kinetic_energy": "Ta 30%, La 25%, O 21%"}, {"frequency_cm-1": 129, "symmetry": "A″ (∥ b)", "relative_intensity": 0, "raman_active": true, "kinetic_energy": "Ta 52%, La 17%"}, {"frequency_cm-1": 135, "symmetry": "A′ (⊥ b)", "relative_intensity": 9, "raman_active": true, "kinetic_energy": "O 38%, La 34%"}, {"frequency_cm-1": 136, "symmetry": "A″ (∥ b)", "relative_intensity": 0, "raman_active": true, "kinetic_energy": "Ta 45%"}, {"frequency_cm-1": 141, "symmetry": "A′ (⊥ b)", "relative_intensity": 14, "raman_active": true, "kinetic_energy": "La 50%, O 27%"}, {"frequency_cm-1": 144, "symmetry": "A″ (∥ b)", "relative_intensity": 4, "raman_active": true, "kinetic_energy": "O 36%, Ca 25%, Fe 21%"}, {"frequency_cm-1": 151, "symmetry": "A′ (⊥ b)", "relative_intensity": 20, "raman_active": true, "kinetic_energy": "Ca 35%, La 29%, O 21%"}, {"frequency_cm-1": 156, "symmetry": "A′ (⊥ b)", "relative_intensity": 6, "raman_active": true, "kinetic_energy": "Ca 62%, O 17%"}, {"frequency_cm-1": 157, "symmetry": "A″ (∥ b)", "relative_intensity": 8, "raman_active": true, "kinetic_energy": "La 63%"}, {"frequency_cm-1": 160, "symmetry": "A′ (⊥ b)", "relative_intensity": 12, "raman_active": true, "kinetic_energy": "Ca 38%, Fe 19%, O 19%"}, {"frequency_cm-1": 180, "symmetry": "A″ (∥ b)", "relative_intensity": 3, "raman_active": true, "kinetic_energy": "O 48%, Ca 29%"}, {"frequency_cm-1": 190, "symmetry": "A″ (∥ b)", "relative_intensity": 12, "raman_active": true, "kinetic_energy": "Ca 41%, O 37%"}, {"frequency_cm-1": 199, "symmetry": "A″ (∥ b)", "relative_intensity": 1, "raman_active": true, "kinetic_energy": "O 77%"}, {"frequency_cm-1": 206, "symmetry": "A″ (∥ b)", "relative_intensity": 8, "raman_active": true, "kinetic_energy": "Fe 54%, O 28%"}, {"frequency_cm-1": 210, "symmetry": "A′ (⊥ b)", "relative_intensity": 29, "raman_active": true, "kinetic_energy": "Fe 70%"}, {"frequency_cm-1": 219, "symmetry": "A″ (∥ b)", "relative_intensity": 3, "raman_active": true, "kinetic_energy": "O 55%, Fe 25%"}, {"frequency_cm-1": 220, "symmetry": "A′ (⊥ b)", "relative_intensity": 49, "raman_active": true, "kinetic_energy": "O 43%, Fe 42%"}, {"frequency_cm-1": 223, "symmetry": "A″ (∥ b)", "relative_intensity": 0, "raman_active": true, "kinetic_energy": "Fe 40%, Ca 32%, O 20%"}, {"frequency_cm-1": 225, "symmetry": "A′ (⊥ b)", "relative_intensity": 20, "raman_active": true, "kinetic_energy": "Fe 36%, O 32%"}, {"frequency_cm-1": 230, "symmetry": "A′ (⊥ b)", "relative_intensity": 3, "raman_active": true, "kinetic_energy": "Ca 39%, Fe 31%, O 25%"}, {"frequency_cm-1": 233, "symmetry": "A″ (∥ b)", "relative_intensity": 34, "raman_active": true, "kinetic_energy": "Fe 34%, Ca 31%, O 29%"}, {"frequency_cm-1": 249, "symmetry": "A″ (∥ b)", "relative_intensity": 2, "raman_active": true, "kinetic_energy": "O 64%"}, {"frequency_cm-1": 253, "symmetry": "A′ (⊥ b)", "relative_intensity": 0, "raman_active": true, "kinetic_energy": "O 82%"}, {"frequency_cm-1": 259, "symmetry": "A″ (∥ b)", "relative_intensity": 13, "raman_active": true, "kinetic_energy": "O 75%"}, {"frequency_cm-1": 261, "symmetry": "A′ (⊥ b)", "relative_intensity": 46, "raman_active": true, "kinetic_energy": "O 59%, Ta 32%"}, {"frequency_cm-1": 280, "symmetry": "A″ (∥ b)", "relative_intensity": 50, "raman_active": true, "kinetic_energy": "O 63%, Ta 16%"}, {"frequency_cm-1": 284, "symmetry": "A′ (⊥ b)", "relative_intensity": 9, "raman_active": true, "kinetic_energy": "O 63%, Ta 16%, Ca 15%"}, {"frequency_cm-1": 290, "symmetry": "A″ (∥ b)", "relative_intensity": 38, "raman_active": true, "kinetic_energy": "O 69%, Ta 15%"}, {"frequency_cm-1": 299, "symmetry": "A′ (⊥ b)", "relative_intensity": 52, "raman_active": true, "kinetic_energy": "O 63%, Fe 18%"}, {"frequency_cm-1": 306, "symmetry": "A′ (⊥ b)", "relative_intensity": 0, "raman_active": true, "kinetic_energy": "O 94%"}, {"frequency_cm-1": 314, "symmetry": "A″ (∥ b)", "relative_intensity": 10, "raman_active": true, "kinetic_energy": "O 84%"}, {"frequency_cm-1": 328, "symmetry": "A′ (⊥ b)", "relative_intensity": 39, "raman_active": true, "kinetic_energy": "O 77%"}, {"frequency_cm-1": 333, "symmetry": "A′ (⊥ b)", "relative_intensity": 100, "raman_active": true, "kinetic_energy": "O 85%"}, {"frequency_cm-1": 358, "symmetry": "A′ (⊥ b)", "relative_intensity": 0, "raman_active": true, "kinetic_energy": "O 98%"}, {"frequency_cm-1": 384, "symmetry": "A″ (∥ b)", "relative_intensity": 12, "raman_active": true, "kinetic_energy": "O 83%"}, {"frequency_cm-1": 387, "symmetry": "A″ (∥ b)", "relative_intensity": 0, "raman_active": true, "kinetic_energy": "O 97%"}, {"frequency_cm-1": 410, "symmetry": "A′ (⊥ b)", "relative_intensity": 4, "raman_active": true, "kinetic_energy": "O 99%"}, {"frequency_cm-1": 423, "symmetry": "A′ (⊥ b)", "relative_intensity": 0, "raman_active": true, "kinetic_energy": "O 91%"}, {"frequency_cm-1": 430, "symmetry": "A′ (⊥ b)", "relative_intensity": 2, "raman_active": true, "kinetic_energy": "O 100%"}, {"frequency_cm-1": 430, "symmetry": "A″ (∥ b)", "relative_intensity": 0, "raman_active": true, "kinetic_energy": "O 99%"}, {"frequency_cm-1": 445, "symmetry": "A″ (∥ b)", "relative_intensity": 3, "raman_active": true, "kinetic_energy": "O 91%"}, {"frequency_cm-1": 480, "symmetry": "A″ (∥ b)", "relative_intensity": 2, "raman_active": true, "kinetic_energy": "O 98%"}, {"frequency_cm-1": 517, "symmetry": "A′ (⊥ b)", "relative_intensity": 2, "raman_active": true, "kinetic_energy": "O 98%", "motion": "stretches Ta–O"}, {"frequency_cm-1": 525, "symmetry": "A″ (∥ b)", "relative_intensity": 64, "raman_active": true, "kinetic_energy": "O 97%", "motion": "stretches Ta–O"}, {"frequency_cm-1": 527, "symmetry": "A′ (⊥ b)", "relative_intensity": 7, "raman_active": true, "kinetic_energy": "O 99%", "motion": "stretches Ta–O"}, {"frequency_cm-1": 541, "symmetry": "A″ (∥ b)", "relative_intensity": 3, "raman_active": true, "kinetic_energy": "O 97%", "motion": "stretches Ta–O and Fe–O"}, {"frequency_cm-1": 544, "symmetry": "A′ (⊥ b)", "relative_intensity": 39, "raman_active": true, "kinetic_energy": "O 98%", "motion": "stretches Ta–O and Fe–O"}, {"frequency_cm-1": 545, "symmetry": "A″ (∥ b)", "relative_intensity": 2, "raman_active": true, "kinetic_energy": "O 94%", "motion": "stretches Ta–O"}, {"frequency_cm-1": 551, "symmetry": "A′ (⊥ b)", "relative_intensity": 53, "raman_active": true, "kinetic_energy": "O 98%", "motion": "stretches Ta–O and Fe–O"}, {"frequency_cm-1": 564, "symmetry": "A′ (⊥ b)", "relative_intensity": 29, "raman_active": true, "kinetic_energy": "O 99%", "motion": "stretches Ta–O and Fe–O"}, {"frequency_cm-1": 566, "symmetry": "A″ (∥ b)", "relative_intensity": 2, "raman_active": true, "kinetic_energy": "O 98%", "motion": "stretches Ta–O"}, {"frequency_cm-1": 678, "symmetry": "A″ (∥ b)", "relative_intensity": 0, "raman_active": true, "kinetic_energy": "O 99%", "motion": "stretches Ta–O and Fe–O"}, {"frequency_cm-1": 750, "symmetry": "A″ (∥ b)", "relative_intensity": 0, "raman_active": true, "kinetic_energy": "O 99%", "motion": "stretches Ta–O and Fe–O"}, {"frequency_cm-1": 765, "symmetry": "A′ (⊥ b)", "relative_intensity": 0, "raman_active": true, "kinetic_energy": "O 100%", "motion": "stretches Ta–O and Fe–O"}]}, "structure": {"cell": {"a": 5.588, "b": 5.774, "c": 9.545, "beta": 125.11}, "sites": [["Ca", "2a", 0, 0.1927, 0], ["La", "2a", 0.469, 0.3012, 0.4962], ["Fe", "2a", 0.2345, 0.2504, 0.7487], ["Ta", "2a", 0.7323, 0.2462, 0.2466], ["O", "2a", 0.0659, 0.0559, 0.2953], ["O", "2a", 0.3962, 0.4349, 0.1995], ["O", "2a", 0.4934, 0.0354, 0.6987], ["O", "2a", 0.5884, 0.2763, 0.0026], ["O", "2a", 0.8873, 0.2175, 0.4938], ["O", "2a", 0.9688, 0.4657, 0.7997]], "relaxed_in": "r²SCAN+U (U = 2.5 eV on Fe)", "starting_structure": "a calculated one from the Materials Project"}, "ground_state": {"method": "r²SCAN+U", "program": "dft", "energy_above_hull_meV_per_atom": 0, "magnetic_order": "antiferromagnetic"}, "notes_on_the_results": {"notes": ["The Born charges, as means over directions and each element's atoms, are 2.48 for Ca, 4.28 for La, 2.47 for Fe, 6.42 for Ta and −2.61 for O. A line's dipole needn't follow from the mean Born charges, since their principal values run from −4.21 to −1.64 for O.", "The remaining notes are on the crystal's structure and ground state.", "The lowest calculated mixture of competing phases rests on the fitted energy of Fe, with which that metal's compounds are usually off by 0.1 eV for each of its atoms, and seldom by over 0.3. Alloys and other metal-rich compounds of Fe are left out in r²SCAN+U, and one of them might lower the mixture."]}, "run_times": {"this_property": ["r²SCAN+U finite-difference Γ-point phonons with their ground state (40 atoms, 32 k-points, spin-polarised): 5.0 h on 16 vCPUs (AMD EPYC).", "r²SCAN+U single point with Berry-phase polarisation, 43 runs (40 atoms, 45 k-points, spin-polarised): 4.3 to 11 min each on 16 vCPUs, summing to 4.9 h.", "r²SCAN+U single point with Berry-phase polarisation, 18 runs (40 atoms, 45 k-points, spin-polarised): 37 to 40 s each on one H100 GPU, summing to 11 min.", "HSE06 single point (40 atoms, 12 k-points, spin-polarised): 12 min on 16 vCPUs (AMD EPYC).", "HSE06 DFPT permittivity and Born charges with their ground state (40 atoms, 12 k-points, spin-polarised): 58 min on 32 vCPUs (AMD EPYC).", "Together these used 192 vCPU-hours and 11 min of an H100."]}}